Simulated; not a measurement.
{"formula": "NiRhAs4", "space_group": "P2_1/c", "property": "orbital make-up of the electronic states", "method": {"name": "r²SCAN, with Löwdin's projections of the states", "program": "our DFT code", "known_error": "In our tests on 61 crystals, our DFT code and VASP agreed within 0.05 eV on a centre and 1 point on a share nine times in ten, but another choice of orbitals often changes a share by 10 to 60% of itself, and typically moves a centre by 0.1 eV, or by 0.3 for an early metal's d and 0.7 for a metal's p."}, "notes": ["Our DFT code projects the states on free atoms' orbitals, made orthogonal by Löwdin's method, and our own script averages over energy, so counts and shares are approximate.", "A shell's centre is the mean energy of the middle 80% of its filled states, over all its element's atoms, and its marks are the means around their 10% and 90% points. Its count includes its share of the bonds, so a formally empty shell has one too.", "Energies are from the Fermi level, and states are counted down to −12 eV, or −17 for As 4s and As 4p. A shell may have gaps between its marks, so its centre is a mean and needn't be a level. Weight in a distant band can pull a mark far out, and the centre too.", "Densities of states are of both spins, and are converged to about 5%, except beside narrow peaks and in dips. Those at the Fermi level are averaged over about 0.1 eV, so beside a steep edge they take in its tail.", "The rest of the states lies in shells that aren't named, such as most elements' outer s, or in no orbital, as between the atoms. Most metals' empty p shells aren't projected on, so their neighbours' counts and shares take in part of that weight."], "structure": {"cell": {"a": 5.87, "b": 5.858, "c": 5.847, "beta": 90.6}, "sites": [["Ni", "2a", 0, 0, 0], ["Rh", "2d", 0.5, 0, 0.5], ["As", "4e", 0.116, 0.1214, 0.6232], ["As", "4e", 0.3752, 0.6162, 0.6136]], "relaxed_in": "r²SCAN", "starting_structure": "a calculated one from the Alexandria database"}, "values": {"filled_shells": {"Ni 3d": {"electrons_per_atom": 8.7, "centre_eV": -2.25, "lower_mark_eV": -3.8, "upper_mark_eV": -1.3}, "Rh 4d": {"electrons_per_atom": 8.2, "centre_eV": -2.55, "lower_mark_eV": -4.9, "upper_mark_eV": -1.0}, "As 4s": {"electrons_per_atom": 1.7, "centre_eV": -10.75, "lower_mark_eV": -13.0, "upper_mark_eV": -5.6}, "As 4p": {"electrons_per_atom": 3.3, "centre_eV": -3.26, "lower_mark_eV": -7.2, "upper_mark_eV": -0.6}}, "states_at_the_fermi_level_per_eV_per_atom": 0.37, "mean_states_per_eV_per_atom_in_ranges_from_the_fermi_level": {"−1.5 to 0 eV": 0.74, "−0.3 to 0 eV": 0.49, "0 to 0.3 eV": 0.37, "0 to 1.5 eV": 0.26}, "shares_at_the_fermi_level_percent": {"As 4p": 75, "Rh 4d": 9, "Ni 3d": 8, "As 4s": 3, "the rest": 6}, "states_at_the_fermi_level_per_eV_per_atom_of_its_element": {"Ni 3d": 0.18, "Rh 4d": 0.19, "As 4s": 0.017, "As 4p": 0.41}}, "ground_state": {"method": "r²SCAN", "program": "our DFT code", "energy_above_hull_meV_per_atom": 90, "magnetic_order": "none"}, "notes_on_the_results": {"notes": ["Within 1.5 eV of the Fermi level the density of states, per eV and atom and averaged over about 0.1 eV, is highest (1.27) at −1.20 eV. Within 1.5 eV of the Fermi level it is lowest (0.067) at +0.65 eV."]}, "run_times": {"this_property": ["Our DFT code, r²SCAN single point with density of states (12 atoms, 6×6×6 k-mesh, 11×11×11 k-mesh for the density of states): 65 s on 16 vCPUs (Intel Xeon)."]}}